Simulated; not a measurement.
{"series": "on β-Si₃N₄(0001) with 6.0 NH₂ and 6.0 NH per nm²: POL₃ binds at N–H and loses L as HL", "what_changes": "the ligand L", "about": "These values are gathered from the members' own records, and the series may have further members that aren't given here. A pair of members is compared in the methods that have both. The methods disagree on it if two put it in opposite orders, each by more than any stated margin, and it's otherwise too close to tell if one is within that margin. Signs are counted likewise. A percentage is null where the mean size is within the margin. Agreement between methods doesn't show that they're right.", "quantities": [{"quantity": "the barrier from the lowest earlier minimum on the surface to the saddle, in eV"}, {"quantity": "the saddle's energy from the gas, in eV"}, {"quantity": "the adsorption energy, in eV", "methods_and_checks": ["Plane-wave PAW DFT on slabs in VASP 6.6.1, with no zero-point terms. A learned potential proposed the structures, r²SCAN+rVV10 converged them, and any other method is a single point on those. This sort of step missed our check against measurements. Against 4 measured apparent activation energies, of silanes with silica's OH and of water with Al–CH₃, with zero-point terms added, r²SCAN+rVV10 was off by 0.27 eV on average (31% of their mean size), and too low in 2. On the same structures the error was 0.26 eV (30%) in HSE06-D3(BJ), 0.28 eV (33%) in rev-vdW-DF2, 0.48 eV (56%) in RPBE. Of 5 differences over 0.3 eV between those cases, r²SCAN+rVV10 had the right sign in 3, and was off by 0.45 eV (55%) on average. One reference was measured in supercritical CO₂, and one is our slope through two measured rates. No barrier of a metal precursor, or on a nitride, was checked. As a rough test of energies, one molecule's ligand exchanges in r²SCAN+rVV10 released this share of a whole cycle's measured heat, which includes the film's condensation: 72% for Al₂O₃. These checks, and any counts of repeated searches, are from calculations in our DFT code, another code. On our DFT code's structures for 81 cases, VASP's barriers and energies differed from that code's by a mean 0.016 eV in r²SCAN+rVV10 (1.4% of their mean size), by 0.009 eV or less in HSE06-D3(BJ) and RPBE (under 1%), and by 0.031 eV in rev-vdW-DF2 (3%). In the 38 quickest of 64 cases that were repeated whole, r²SCAN+rVV10's values differed by a median 0.013 eV (1%). But three of those searches ended with another path or site, and had values up to fourfold, or 1.5 eV, apart. RPBE has no dispersion term, so can put a state that dispersion binds, as it does a large adsorbed molecule, far too high. The methods' agreement is therefore also counted without it. A value “on a cluster” is a hybrid's on the slab, corrected to the named method on a cluster that is cut from it, and so isn't independent of that hybrid's."]}, {"quantity": "the reaction energy, in eV", "methods_and_checks": ["Plane-wave PAW DFT on slabs in VASP 6.6.1, with no zero-point terms. A learned potential proposed the structures, r²SCAN+rVV10 converged them, and any other method is a single point on those. This sort of step missed our check against measurements. Against 4 measured apparent activation energies, of silanes with silica's OH and of water with Al–CH₃, with zero-point terms added, r²SCAN+rVV10 was off by 0.27 eV on average (31% of their mean size), and too low in 2. On the same structures the error was 0.26 eV (30%) in HSE06-D3(BJ), 0.28 eV (33%) in rev-vdW-DF2, 0.48 eV (56%) in RPBE. Of 5 differences over 0.3 eV between those cases, r²SCAN+rVV10 had the right sign in 3, and was off by 0.45 eV (55%) on average. One reference was measured in supercritical CO₂, and one is our slope through two measured rates. No barrier of a metal precursor, or on a nitride, was checked. As a rough test of energies, one molecule's ligand exchanges in r²SCAN+rVV10 released this share of a whole cycle's measured heat, which includes the film's condensation: 72% for Al₂O₃. These checks, and any counts of repeated searches, are from calculations in our DFT code, another code. On our DFT code's structures for 81 cases, VASP's barriers and energies differed from that code's by a mean 0.016 eV in r²SCAN+rVV10 (1.4% of their mean size), by 0.009 eV or less in HSE06-D3(BJ) and RPBE (under 1%), and by 0.031 eV in rev-vdW-DF2 (3%). In the 38 quickest of 64 cases that were repeated whole, r²SCAN+rVV10's values differed by a median 0.013 eV (1%). But three of those searches ended with another path or site, and had values up to fourfold, or 1.5 eV, apart. RPBE has no dispersion term, so can put a state that dispersion binds, as it does a large adsorbed molecule, far too high. The methods' agreement is therefore also counted without it. A value “on a cluster” is a hybrid's on the slab, corrected to the named method on a cluster that is cut from it, and so isn't independent of that hybrid's."], "agreement": {"margin": 0.03, "all methods but RPBE and ωB97M-V on a cluster": {"on_each_pair's_order": {"agree": 1, "disagree": 0}}, "all methods": {"on_each_pair's_order": {"agree": 1, "disagree": 0}}, "HSE06-D3(BJ) against r²SCAN+rVV10": {"on_each_pair's_order": {"agree": 1, "disagree": 0}, "mean_difference": -0.17, "mean_absolute_difference_as_percent_of_the_mean_size": 25.2}, "rev-vdW-DF2 against r²SCAN+rVV10": {"on_each_pair's_order": {"agree": 1, "disagree": 0}, "mean_difference": 0.045, "mean_absolute_difference_as_percent_of_the_mean_size": 6.7}, "RPBE against r²SCAN+rVV10": {"on_each_pair's_order": {"agree": 1, "disagree": 0}, "mean_difference": 0.585, "mean_absolute_difference_as_percent_of_the_mean_size": 86.7}}}]}